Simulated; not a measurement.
{"series": "Added F atoms in amorphous In–Ga–Zn oxides in which Zn is 1/2 of the cations", "what_changes": "how much of the rest is Ga, in place of In, and the rate of cooling where the members' names differ in it", "about": "These values are gathered from the members' own records, and the series may have further members that aren't given here. A pair of members is compared in the methods that have both. The methods disagree on it if two put it in opposite orders, each by more than any stated margin, and it's otherwise too close to tell if one is within that margin. Signs are counted likewise. A percentage is null where the mean size is within the margin. Agreement between methods doesn't show that they're right.", "quantities": [{"quantity": "the mean over sites of the barrier of the lowest hop found at charge −1 (F moves to another place), in eV", "methods_and_checks": ["Plane-wave PAW DFT in our DFT code, in periodic amorphous cells of about 72 metal atoms that a learned potential quenched and r²SCAN relaxed. r²SCAN found the structures, and the hybrids are single points there. DD-PBE0 has 1/ε∞ of exact exchange, and HISS is a double range-separated hybrid. Each site is an O that was chosen at random, apart from its cell's others. \"HSE06, relaxed\" is no single point, but has each structure converged again in HSE06. At each charge DFT relaxed starting structures about the site. Where a first round of those gave a form of the wanted sort, with an even number of electrons, a learned potential proposed more. The lowest form of that sort was taken, which needn't be the lowest in the cell. Where hops were searched, it then settled, step by step, into any lower minimum that it reaches with its charge kept, either over less than 0.2 eV or, if that minimum is no hop away, by a way no higher than its lowest hop. The film wasn't annealed about it. Only the ion F⁻ was searched, between the film's atoms or in the place of an O that it pushes out. The first starts lay within about 3.5 Å of the chosen O, and were followed wherever they relaxed to. A hop moves the defect by over 1.5 Å, or changes which anions are bonded to each other. It keeps its charge all the way, and in r²SCAN has a barrier back of at least 0.15 eV. Ways on which the charge leaves for a band weren't aimed at, and don't count. A move of under 2.5 Å counts only if the ion both loses a metal and gains one. Changing places with an O was hardly searched. A hop may only cross the void that it's in, and leaving that can take several times as much, so the lowest doesn't show how mobile it is. A hop's barrier is r²SCAN's highest saddle over the start, with no zero-point energy or correction for images. Where it has several, those within 0.1 eV of that one were tested too, and some lower ones, as where its prefactor is large. Its rate adds the waiting time over any of them that lengthens the wait by a quarter or more in some method. An untested one may still be the slowest. A rate is along that one way, and counts no time in any minimum but the start. A hop's end may fall further. A single hop may be undone, so these aren't the activation energies of diffusion. A hop is a site's lowest of its sort in r²SCAN, even where the defect would sooner ionise. A site has no value where none of that sort was converged, and may have none where its search suggests a lower one, so those that have one needn't be typical. Nor has it one in a method in which the hop is shallow, with a filled level at its start or a counted saddle over the conduction edge or within 0.3 eV of it. Of a site's hops that end with the same sort of bonds among anions, only the lowest counts, and none does where a lower way was left unjoined. Two sites that lead to one form and hop count once. The methods share their sites, so they can agree on a difference that is only the sites' scatter. At 14 sites of seven such defects in two compositions, r²SCAN's search was repeated with about twice the starts and paths. Two, of F and Cl in an O's place, found lower starts and hadn't ended. Of the others' 14 lowest barriers, eight stayed within 0.05 eV, and six fell, by 3 to 23%, so a lower hop is often missed. Converged again in cells four times as large, in r²SCAN at the lower cutoff, 13 barriers moved by 0.06 eV (root mean square; 4% of their mean), and one of them by about 20%. Another, which moves 26 atoms, didn't converge there. At the same structures, 94 r²SCAN barriers, none of them O₂'s, differed in VASP by 0.05 eV (root mean square; 4% of their mean), and the oxide ion's by 9%. Against the RPA at the same structures, 131 barriers of F, Cl, N₂ and the oxide ion differed by 8% in r²SCAN, 4% in HSE06, 5% in DD-PBE0 and 14% in HISS (root mean squares, over their mean of 1.3 eV). These defects' prefactors weren't tested, and nor was the harmonic approximation. We know of no measured barrier or rate that is surely this defect's, so these values are unchecked."], "members": [{"member": "In:Ga:Zn = 1:0:1, cooled at 10 K/ps", "note": "Over 12 of 14 sites, with a standard error of about 0.12.", "r²SCAN": 1.01, "HSE06": 1.01, "DD-PBE0": 1.01, "HISS": 1.03, "HSE06, relaxed": 1.0}, {"member": "In:Ga:Zn = 5:1:6, cooled at 10 K/ps", "note": "Over 12 of 14 sites, with a standard error of about 0.14.", "r²SCAN": 0.9, "HSE06": 0.92, "DD-PBE0": 0.92, "HISS": 0.99, "HSE06, relaxed": 0.92}, {"member": "In:Ga:Zn = 2:1:3, cooled at 10 K/ps", "note": "Over 13 of 14 sites, with a standard error of about 0.08.", "r²SCAN": 0.92, "HSE06": 0.94, "DD-PBE0": 0.94, "HISS": 1.0, "HSE06, relaxed": 0.94}, {"member": "In:Ga:Zn = 1:1:2, cooled at 30 K/ps", "note": "Over 13 of 16 sites, with a standard error of about 0.10.", "r²SCAN": 1.08, "HSE06": 1.09, "DD-PBE0": 1.1, "HISS": 1.11, "HSE06, relaxed": 1.09}, {"member": "In:Ga:Zn = 0:1:1, cooled at 10 K/ps", "note": "Over 13 of 16 sites, with a standard error of about 0.13.", "r²SCAN": 1.03, "HSE06": 1.06, "DD-PBE0": 1.09, "HISS": 1.14, "HSE06, relaxed": 1.06}], "agreement": {"margin": 0.2, "all methods": {"on_each_member's_sign": {"agree": 5, "disagree": 0}, "on_each_pair's_order": {"agree": 0, "disagree": 0, "too_close_to_tell": 10}}, "HSE06 against r²SCAN": {"on_each_member's_sign": {"agree": 5, "disagree": 0}, "on_each_pair's_order": {"agree": 0, "disagree": 0, "too_close_to_tell": 10}, "mean_difference": 0.016, "mean_absolute_difference_as_percent_of_the_mean_size": 1.6, "mean_absolute_difference_in_changes_between_members_as_percent_of_their_mean_size": null}, "DD-PBE0 against r²SCAN": {"on_each_member's_sign": {"agree": 5, "disagree": 0}, "on_each_pair's_order": {"agree": 0, "disagree": 0, "too_close_to_tell": 10}, "mean_difference": 0.024, "mean_absolute_difference_as_percent_of_the_mean_size": 2.4, "mean_absolute_difference_in_changes_between_members_as_percent_of_their_mean_size": null}, "HISS against r²SCAN": {"on_each_member's_sign": {"agree": 5, "disagree": 0}, "on_each_pair's_order": {"agree": 0, "disagree": 0, "too_close_to_tell": 10}, "mean_difference": 0.066, "mean_absolute_difference_as_percent_of_the_mean_size": 6.7, "mean_absolute_difference_in_changes_between_members_as_percent_of_their_mean_size": null}, "HSE06, relaxed against r²SCAN": {"on_each_member's_sign": {"agree": 5, "disagree": 0}, "on_each_pair's_order": {"agree": 0, "disagree": 0, "too_close_to_tell": 10}, "mean_difference": 0.014, "mean_absolute_difference_as_percent_of_the_mean_size": 1.8, "mean_absolute_difference_in_changes_between_members_as_percent_of_their_mean_size": null}}}, {"quantity": "the mean over sites of log10 of the rate per second of the lowest hop found at charge −1 (F moves to another place), at 400 °C", "methods_and_checks": ["Plane-wave PAW DFT in our DFT code, in periodic amorphous cells of about 72 metal atoms that a learned potential quenched and r²SCAN relaxed. r²SCAN found the structures, and the hybrids are single points there. DD-PBE0 has 1/ε∞ of exact exchange, and HISS is a double range-separated hybrid. Each site is an O that was chosen at random, apart from its cell's others. \"HSE06, relaxed\" is no single point, but has each structure converged again in HSE06. At each charge DFT relaxed starting structures about the site. Where a first round of those gave a form of the wanted sort, with an even number of electrons, a learned potential proposed more. The lowest form of that sort was taken, which needn't be the lowest in the cell. Where hops were searched, it then settled, step by step, into any lower minimum that it reaches with its charge kept, either over less than 0.2 eV or, if that minimum is no hop away, by a way no higher than its lowest hop. The film wasn't annealed about it. Only the ion F⁻ was searched, between the film's atoms or in the place of an O that it pushes out. The first starts lay within about 3.5 Å of the chosen O, and were followed wherever they relaxed to. A hop moves the defect by over 1.5 Å, or changes which anions are bonded to each other. It keeps its charge all the way, and in r²SCAN has a barrier back of at least 0.15 eV. Ways on which the charge leaves for a band weren't aimed at, and don't count. A move of under 2.5 Å counts only if the ion both loses a metal and gains one. Changing places with an O was hardly searched. A hop may only cross the void that it's in, and leaving that can take several times as much, so the lowest doesn't show how mobile it is. A hop's barrier is r²SCAN's highest saddle over the start, with no zero-point energy or correction for images. Where it has several, those within 0.1 eV of that one were tested too, and some lower ones, as where its prefactor is large. Its rate adds the waiting time over any of them that lengthens the wait by a quarter or more in some method. An untested one may still be the slowest. A rate is along that one way, and counts no time in any minimum but the start. A hop's end may fall further. A single hop may be undone, so these aren't the activation energies of diffusion. A hop is a site's lowest of its sort in r²SCAN, even where the defect would sooner ionise. A site has no value where none of that sort was converged, and may have none where its search suggests a lower one, so those that have one needn't be typical. Nor has it one in a method in which the hop is shallow, with a filled level at its start or a counted saddle over the conduction edge or within 0.3 eV of it. Of a site's hops that end with the same sort of bonds among anions, only the lowest counts, and none does where a lower way was left unjoined. Rates are from harmonic transition-state theory with quantum modes and no thermal expansion, times Skodje and Truhlar's tunnelling factor for a parabolic barrier. A prefactor is one saddle's rate divided by exp(−barrier/kT), so it includes the zero-point energy, which the barrier leaves out. Every method's rate has r²SCAN's prefactor, in which any other mode within 15 cm⁻¹ of zero counts as 15. Two sites that lead to one form and hop count once. The methods share their sites, so they can agree on a difference that is only the sites' scatter. At 14 sites of seven such defects in two compositions, r²SCAN's search was repeated with about twice the starts and paths. Two, of F and Cl in an O's place, found lower starts and hadn't ended. Of the others' 14 lowest barriers, eight stayed within 0.05 eV, and six fell, by 3 to 23%, so a lower hop is often missed. Converged again in cells four times as large, in r²SCAN at the lower cutoff, 13 barriers moved by 0.06 eV (root mean square; 4% of their mean), and one of them by about 20%. Another, which moves 26 atoms, didn't converge there. At the same structures, 94 r²SCAN barriers, none of them O₂'s, differed in VASP by 0.05 eV (root mean square; 4% of their mean), and the oxide ion's by 9%. Against the RPA at the same structures, 131 barriers of F, Cl, N₂ and the oxide ion differed by 8% in r²SCAN, 4% in HSE06, 5% in DD-PBE0 and 14% in HISS (root mean squares, over their mean of 1.3 eV). These defects' prefactors weren't tested, and nor was the harmonic approximation. We know of no measured barrier or rate that is surely this defect's, so these values are unchecked."], "members": [{"member": "In:Ga:Zn = 1:0:1, cooled at 10 K/ps", "note": "Over 12 of 14 sites, with a standard error of about 0.82.", "r²SCAN": 4.8, "HSE06": 4.8, "DD-PBE0": 4.8, "HISS": 4.6, "HSE06, relaxed": 4.8}, {"member": "In:Ga:Zn = 5:1:6, cooled at 10 K/ps", "note": "Over 12 of 14 sites, with a standard error of about 0.94.", "r²SCAN": 6.2, "HSE06": 6.1, "DD-PBE0": 6.1, "HISS": 5.6, "HSE06, relaxed": 6.1}, {"member": "In:Ga:Zn = 2:1:3, cooled at 10 K/ps", "note": "Over 13 of 14 sites, with a standard error of about 0.58.", "r²SCAN": 6.1, "HSE06": 6.0, "DD-PBE0": 5.9, "HISS": 5.5, "HSE06, relaxed": 5.9}, {"member": "In:Ga:Zn = 1:1:2, cooled at 30 K/ps", "note": "Over 13 of 16 sites, with a standard error of about 0.72.", "r²SCAN": 4.6, "HSE06": 4.5, "DD-PBE0": 4.5, "HISS": 4.4, "HSE06, relaxed": 4.5}, {"member": "In:Ga:Zn = 0:1:1, cooled at 10 K/ps", "note": "Over 13 of 16 sites, with a standard error of about 1.07.", "r²SCAN": 5.4, "HSE06": 5.2, "DD-PBE0": 5.0, "HISS": 4.5, "HSE06, relaxed": 5.2}], "agreement": {"margin": 1.51, "all methods": {"on_each_member's_sign": {"agree": 5, "disagree": 0}, "on_each_pair's_order": {"agree": 0, "disagree": 0, "too_close_to_tell": 10}}, "HSE06 against r²SCAN": {"on_each_member's_sign": {"agree": 5, "disagree": 0}, "on_each_pair's_order": {"agree": 1, "disagree": 0, "too_close_to_tell": 9}, "mean_difference": -0.1, "mean_absolute_difference_as_percent_of_the_mean_size": 1.8, "mean_absolute_difference_in_changes_between_members_as_percent_of_their_mean_size": null}, "DD-PBE0 against r²SCAN": {"on_each_member's_sign": {"agree": 5, "disagree": 0}, "on_each_pair's_order": {"agree": 1, "disagree": 0, "too_close_to_tell": 9}, "mean_difference": -0.16, "mean_absolute_difference_as_percent_of_the_mean_size": 3.0, "mean_absolute_difference_in_changes_between_members_as_percent_of_their_mean_size": null}, "HISS against r²SCAN": {"on_each_member's_sign": {"agree": 5, "disagree": 0}, "on_each_pair's_order": {"agree": 0, "disagree": 0, "too_close_to_tell": 10}, "mean_difference": -0.5, "mean_absolute_difference_as_percent_of_the_mean_size": 9.2, "mean_absolute_difference_in_changes_between_members_as_percent_of_their_mean_size": null}, "HSE06, relaxed against r²SCAN": {"on_each_member's_sign": {"agree": 5, "disagree": 0}, "on_each_pair's_order": {"agree": 1, "disagree": 0, "too_close_to_tell": 9}, "mean_difference": -0.12, "mean_absolute_difference_as_percent_of_the_mean_size": 2.2, "mean_absolute_difference_in_changes_between_members_as_percent_of_their_mean_size": null}}}, {"quantity": "the mean over sites of the formation energy at charge −1, in eV", "methods_and_checks": ["Plane-wave PAW DFT in our DFT code, in periodic amorphous cells of about 72 metal atoms that a learned potential quenched and r²SCAN relaxed. r²SCAN found the structures, and the hybrids are single points there. DD-PBE0 has 1/ε∞ of exact exchange, and HISS is a double range-separated hybrid. Each site is an O that was chosen at random, apart from its cell's others. \"HSE06, relaxed\" is no single point, but has each structure converged again in HSE06. At each charge DFT relaxed starting structures about the site. Where a first round of those gave a form of the wanted sort, with an even number of electrons, a learned potential proposed more. The lowest form of that sort was taken, which needn't be the lowest in the cell. Where hops were searched, it then settled, step by step, into any lower minimum that it reaches with its charge kept, either over less than 0.2 eV or, if that minimum is no hop away, by a way no higher than its lowest hop. The film wasn't annealed about it. Only the ion F⁻ was searched, between the film's atoms or in the place of an O that it pushes out. The first starts lay within about 3.5 Å of the chosen O, and were followed wherever they relaxed to. A formation energy has the Fermi level at the same method's conduction edge, counts F from ½F₂ at rest, and has Kumagai and Oba's correction for a charge's images. A site that has no such form, as one that traps nothing, has no value. Two sites that lead to one form count once. The methods share their sites, so they can agree on a difference that is only the sites' scatter. At 30 sites of ten such defects in three compositions, r²SCAN's search was repeated with up to twice the starts and other random shakes. Of their 55 forms, 51 kept their energy within 0.05 eV. The other four differed by 0.3 to 0.5 eV (20 to 35% of r²SCAN's mean gap), two each way, so a search can miss a lower form. In cells four times as large, relaxed again in r²SCAN at the lower cutoff and with no new search, 55 formation energies moved by 0.13 eV, and 39 levels by 0.12 (root mean squares; both about 9% of that gap). Those of charged added O, of two holes and of two trapped electrons moved by up to 0.5. At the same structures, 16 r²SCAN levels differed in VASP by 0.04 eV, and 47 formation energies by 0.08 (root mean squares; 3 and 6% of that gap). No energy or level of this defect in an amorphous film was compared with a measurement, so those and their trends with composition are unchecked. In crystals, the enthalpies of making ZnF₂ and GaF₃ from their metals' oxides and F₂, with O₂ given off, were compared with measured ones, at 298 K and with r²SCAN's harmonic modes. HSE06's were 2.5% off (0.05 eV for each F; a root mean square), within our bar of 0.2 eV, r²SCAN's and DD-PBE0's 3%, and HISS's 6%. HSE06's gap of amorphous InGaZnO₄ is 21% under measured ones, and DD-PBE0's and HISS's are 8 to 9% over."], "members": [{"member": "In:Ga:Zn = 1:0:1, cooled at 10 K/ps", "note": "Over 13 of 14 sites, with a standard error of about 0.08. Hops were searched at 13 sites, which lets a form settle lower.", "r²SCAN": -2.95, "HSE06": -2.87, "DD-PBE0": -3.18, "HISS": -3.52, "HSE06, relaxed": -2.9}, {"member": "In:Ga:Zn = 5:1:6, cooled at 10 K/ps", "note": "Over 13 of 14 sites, with a standard error of about 0.08. Hops were searched at 14 sites, which lets a form settle lower.", "r²SCAN": -2.99, "HSE06": -2.93, "DD-PBE0": -3.28, "HISS": -3.58, "HSE06, relaxed": -2.96}, {"member": "In:Ga:Zn = 2:1:3, cooled at 10 K/ps", "note": "Over 14 of 14 sites, with a standard error of about 0.06. Hops were searched at 14 sites, which lets a form settle lower.", "r²SCAN": -3.01, "HSE06": -2.95, "DD-PBE0": -3.32, "HISS": -3.6, "HSE06, relaxed": -2.98}, {"member": "In:Ga:Zn = 1:1:2, cooled at 30 K/ps", "note": "Over 15 of 16 sites, with a standard error of about 0.08. Hops were searched at 15 sites, which lets a form settle lower.", "r²SCAN": -3.24, "HSE06": -3.22, "DD-PBE0": -3.68, "HISS": -3.84, "HSE06, relaxed": -3.24}, {"member": "In:Ga:Zn = 0:1:1, cooled at 10 K/ps", "note": "Over 14 of 16 sites, with a standard error of about 0.08. Hops were searched at 16 sites, which lets a form settle lower.", "r²SCAN": -3.61, "HSE06": -3.67, "DD-PBE0": -4.29, "HISS": -4.33, "HSE06, relaxed": -3.68}], "agreement": {"margin": 0.12, "all methods": {"on_each_member's_sign": {"agree": 5, "disagree": 0}, "on_each_pair's_order": {"agree": 7, "disagree": 0, "too_close_to_tell": 3}}, "HSE06 against r²SCAN": {"on_each_member's_sign": {"agree": 5, "disagree": 0}, "on_each_pair's_order": {"agree": 7, "disagree": 0, "too_close_to_tell": 3}, "mean_difference": 0.032, "mean_absolute_difference_as_percent_of_the_mean_size": 1.8, "mean_absolute_difference_in_changes_between_members_as_percent_of_their_mean_size": 20.4}, "DD-PBE0 against r²SCAN": {"on_each_member's_sign": {"agree": 5, "disagree": 0}, "on_each_pair's_order": {"agree": 7, "disagree": 0, "too_close_to_tell": 3}, "mean_difference": -0.39, "mean_absolute_difference_as_percent_of_the_mean_size": 12.3, "mean_absolute_difference_in_changes_between_members_as_percent_of_their_mean_size": 66.9}, "HISS against r²SCAN": {"on_each_member's_sign": {"agree": 5, "disagree": 0}, "on_each_pair's_order": {"agree": 7, "disagree": 0, "too_close_to_tell": 3}, "mean_difference": -0.614, "mean_absolute_difference_as_percent_of_the_mean_size": 19.4, "mean_absolute_difference_in_changes_between_members_as_percent_of_their_mean_size": 19.7}, "HSE06, relaxed against r²SCAN": {"on_each_member's_sign": {"agree": 5, "disagree": 0}, "on_each_pair's_order": {"agree": 7, "disagree": 0, "too_close_to_tell": 3}, "mean_difference": 0.008, "mean_absolute_difference_as_percent_of_the_mean_size": 1.1, "mean_absolute_difference_in_changes_between_members_as_percent_of_their_mean_size": 17.2}}}]}